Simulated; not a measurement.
{"formula": "TlMgVBr6", "space_group": "C2", "property": "magnetocrystalline anisotropy and orbital moments", "method": {"name": "r²SCAN with spin–orbit coupling, in the projected form, by second variation", "program": "dft", "known_error": "Our tests hardly cover such a crystal, and so don't give its error. r²SCAN has no unique form for spins that can tilt. On 60 random magnets with small cells, in the DFT code but with older PAW data and coarser k-meshes, the spin–orbit part in its multicollinear form, which we trust less, differed from the projected form's by a median of 21%, and had the other sign for 6. In the projected form, second variation came within 10% of self-consistent runs for 56 of the 58 of those that had both."}, "notes": ["These values belong to the calculated collinear order, which may well not be the real one, and another order would have others.", "With so heavy an element, second variation can be a third off a self-consistent result.", "An element's sites are numbered as they come in the structure.", "The remaining notes are on the crystal's structure and ground state.", "In our tests on five chlorides and bromides, the gap in r²SCAN with a U was up to 1.5 eV too narrow.", "r²SCAN+U+rVV10 can choose the wrong magnetic order, or give one to a crystal that really has none.", "With a U, an order of the d orbitals can distort a crystal far more than it really does."], "caution": "Some of these results are doubtful; see the notes after them.", "structure": {"cell": {"a": 6.77, "b": 11.707, "c": 7.051, "beta": 90.64}, "sites": [["Tl", "2a", 0, 0, 0], ["Mg", "2b", 0, 0.3323, 0.5], ["V", "2b", 0, 0.6676, 0.5], ["Br", "4c", 0.1228, 0.5047, 0.7144], ["Br", "4c", 0.1789, 0.8092, 0.7126], ["Br", "4c", 0.1942, 0.1818, 0.7116]], "relaxed_in": "r²SCAN+U+rVV10 (U = 1 eV on V)", "starting_structure": "a calculated one from the Alexandria database"}, "values": {"anisotropy_constant_MJ_per_m3": 0.072, "anisotropy_energy_meV_per_magnetic_atom": 0.13, "easy_axis": "b", "hard_axis": "[1 0 −0.06]", "direction_is_clear_of_the_known_error": null, "spin_magnetisation_T": 0.08, "orbital_moments_μB": {"spins along b": {"V": -0.025, "Br2": 0.002, "Br1": 0.002}, "spins along [0.07 0 1]": {"V": -0.026, "Br2": 0.003, "Br1": 0.002}}}, "ground_state": {"method": "r²SCAN+U+rVV10", "program": "dft", "energy_above_hull_meV_per_atom": 40, "magnetic_order": "ferromagnetic", "kind_of_order_is_decided_in_this_method": false}, "notes_on_the_results": {"notes": ["These values may be far off, even in sign, since it is an insulator whose V has 2 of one spin's d orbitals, and none of the other's, over 80% full.", "Spin–orbit coupling is added to the collinear state by second variation. In r²SCAN the spin moments within atomic spheres are V 1.83 μB. This calculation leaves out the U, so its moments and gap differ from the ground state's. Without spin–orbit coupling, and on a rough k-mesh, the gap is about 0.8 eV.", "The easiest direction comes out as b. Spins along [0.07 0 1] cost 0.126 meV per magnetic atom more, and along [1 0 −0.06], the hardest, 0.324. The barrier between the first two is K = 0.072 MJ/m³, to within about 0.009 from the k-points and their smearing. In our tests on insulators semilocal functionals have missed by as much as this K, so which direction is easiest is in some doubt.", "In meV per magnetic atom, the energy along [0.07 0 1] less that along b is made of +0.125 from spin–orbit coupling in second variation and +0.001 from the dipolar fields between the atoms (without a sample's shape). Half the change in each element's spin–orbit energy is Tl −0.003, Mg +0.000, V +0.016, Br +0.106. That splits what two elements cause together equally between them, and would add up to the first part if second order were exact.", "Orbital moments are means over a site's atoms, projected on orthogonalised (Löwdin) atomic orbitals, in second variation, and positive where parallel to the atom's spin.", "The anisotropy field 2|K|/M would be 2.18 T and the hardness 3.61, but no field, magnetic hardness or energy product is given as a value where μ₀M is under 0.2 T.", "The dipolar part is summed over the spin density of the run without spin–orbit coupling. It leaves out each atom's field on itself, taking an atom to be all the points that lie nearest to it.", "In its projected form, r²SCAN sees the spin density only along the direction that is being tested, so a tilt of the spins away from that direction has no exchange field.", "The finest k-mesh has 504 points, with a smearing of 0.05 eV. The directions are compared by their free energies at that smearing. The PAW data and the cutoff, of 429 eV, are the defaults of the DFT code.", "The anisotropy is for 0 K, and includes the dipolar energy. We haven't tested the orbital moments against measurements. The anisotropy belongs to the distorted crystal, and can be quite different in space group P312, with which the relaxation began.", "The remaining notes are on the crystal's structure and ground state.", "The crystal's relaxation began in space group P312 with 9 atoms in the primitive cell, and didn't keep that symmetry.", "The magnetic order is undecided, since the lowest states are too close to rank with confidence.", "The gap depends on the order: in r²SCAN+U+rVV10 and on the same k-points, another state, with opposed spins and no net moment, has a gap that is 0.08 eV wider."]}, "run_times": {"this_property": ["r²SCAN single point, 2 runs (9 atoms, spin-polarised): 34 s (32 k-points) and 45 s (63 k-points) on 4 vCPUs (Intel Xeon).", "NumPy and SciPy, dipolar sum over the spin density: 12 s on 4 vCPUs (Intel Xeon).", "r²SCAN single point with force-theorem magnetic anisotropy, continued from the converged state (9 atoms, 63 k-points, 504-point k-mesh for the non-self-consistent bands, spin-polarised): 4.6 min on 4 vCPUs (Intel Xeon).", "Together these used 24 vCPU-minutes."]}}